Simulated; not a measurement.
{"formula": "Ag2Au2Zn3", "space_group": "C2/m", "property": "plasma frequency and Fermi velocity", "method": {"name": "r²SCAN", "program": "The DFT code and BoltzTraP2 26.3.1", "known_error": "In our tests on 28 metals, its plasma frequencies missed the measured ones by 13% in the median and were mostly too high, most of all in the magnets Fe and FeSn, at 1.7 and 2.6 times the measured."}, "notes": ["BoltzTraP2 interpolated the bands from 4016 irreducible k-points. The sums over the Fermi surface are at 300 K, without spin–orbit coupling. The plasma frequency is Drude's, unscreened. All electrons are taken to have one mean free path λ, which isn't calculated. Correlations that make electrons heavier are left out."], "values": {"plasma_frequency_eV": 7.68, "rms_fermi_velocity_1e5_m_per_s": 11.7, "resistivity_times_mean_free_path_1e-16_ohm_m2": 10.2, "lowest_plasma_frequency_eV": 7.28, "highest_plasma_frequency_eV": 8.12, "resistivity_times_mean_free_path_along_best_axis_1e-16_ohm_m2": 9.3, "resistivity_times_mean_free_path_along_worst_axis_1e-16_ohm_m2": 11.4}, "structure": {"cell": {"a": 9.106, "b": 3.945, "c": 6.282, "beta": 97.69}, "sites": [["Ag", "4i", 0.1405, 0, 0.4244], ["Au", "4i", 0.4225, 0, 0.249], ["Zn", "2a", 0, 0, 0], ["Zn", "4i", 0.2819, 0, 0.8455]], "relaxed_in": "r²SCAN", "starting_structure": "a calculated one from the Alexandria database"}, "ground_state": {"method": "r²SCAN", "program": "dft", "energy_above_hull_meV_per_atom": 25, "magnetic_order": "none"}, "notes_on_the_results": {"notes": ["The plasma frequency is 8.12 eV along b, 7.62 at 17° from a and 7.28 at 17° from the normal to the ab plane, with a root mean square of 7.68. On their own k-mesh, these sums have 0.26 states per eV and atom at the Fermi level.", "The resistivity times λ is 9.30 × 10⁻¹⁶ Ω m² along b, 10.2 at 4° from a and 11.4 at 4° from the normal to the ab plane, with a harmonic mean of 10.2."]}, "run_times": {"this_property": ["r²SCAN single point with band energies, 10 runs (7 atoms, 400 k-points): from 8 s (bands at 208 k-points) to 19 s (bands at 1,338 k-points) on 16 vCPUs (AMD EPYC), summing to 2.3 min.", "BoltzTraP2, band interpolation and Boltzmann transport, 3 runs (7 atoms, 5 bands): from 7 s (208 irreducible k-points) to 16 s (1,403 irreducible k-points) on 4 vCPUs (AMD EPYC), summing to 31 s.", "BoltzTraP2, band interpolation and Boltzmann transport (7 atoms, 5 bands, 4,016 irreducible k-points): 56 s on 32 vCPUs (Intel Xeon).", "Together these used 69 vCPU-minutes."]}}